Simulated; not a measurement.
{"formula": "Ag2CdGeTeSe3", "space_group": "Cm", "property": "quasiparticle band gap", "method": {"name": "G₀W₀ from HSE06 with the DFT code's correction for the incomplete basis, without phonons or spin–orbit coupling, but for the values that name the coupling", "program": "The DFT code, with the basis correction from", "known_error": "In our tests on 27 compounds of Ag, G₀W₀ from HSE06 with the basis correction and the self-energy's diagonal alone missed 14 measured band gaps by 0.3 eV on average (by 11% in the median) and by 0.8 at worst, and was too wide in 13 and too narrow in 1. It lay from 0.01 eV above to 1.25 eV above the 13 measured optical gaps, which excitons can lower, and differed from them by 20% in the median. Spin–orbit coupling was included in 1 of those tests."}, "notes": ["For the gap with spin–orbit coupling, each band edge is moved as the coupling moves it in r²SCAN."], "structure": {"cell": {"a": 8.529, "b": 8.358, "c": 7.38, "beta": 124.12}, "sites": [["Ag", "4b", 0, 0.2287, 0], ["Cd", "2a", 0.4705, 0, 0.4801], ["Ge", "2a", 0.9653, 0, 0.4816], ["Te", "2a", 0.3313, 0, 0.7476], ["Se", "2a", 0.8499, 0, 0.7087], ["Se", "4b", 0.3644, 0.2721, 0.2451]], "relaxed_in": "r²SCAN+rVV10", "starting_structure": "a calculated one from the Open Quantum Materials Database"}, "values": {"band_gap_eV": 1.05, "gap_type": "direct", "valence_top_at": "Γ", "conduction_bottom_at": "Γ", "least_direct_gap_eV": 1.05, "numerical_error_eV": 0.26, "quasiparticle_weight_at_valence_top": 0.75, "quasiparticle_weight_at_conduction_bottom": 0.77, "gap_between_the_same_states_in_HSE06_eV": 0.7, "gap_between_the_same_states_with_bare_exchange_eV": 6.0, "band_gap_with_spin_orbit_eV": 1.01, "least_direct_gap_with_spin_orbit_eV": 1.01}, "ground_state": {"method": "r²SCAN+rVV10", "program": "dft", "energy_above_hull_meV_per_atom": 40, "band_gap_eV": 0.18, "band_gap_with_spin_orbit_eV": 0.13, "magnetic_order": "none"}, "notes_on_the_results": {"notes": ["On 32 k-points, with the screening and the empty bands cut off at 100 eV, G₀W₀'s gap is an unconverged 0.84 eV between the final edge states. Extrapolating the mesh, from 16 and 32 points, changes that by +0.06 eV. The DFT code's own correction for the incomplete basis, taken from two further runs on that finer mesh, one without it and one with it and with the program's own choice of bands and screening cutoff, changes it by +0.15 eV. The numerical error is about ±0.26 eV, mostly from the basis. The basis's share of that error isn't measured for this crystal, but is taken as 40% of the correction, and at least 0.25 eV.", "The compact d levels of Ag converge very slowly with the basis in GW, so where they form a band edge, the gap rests on the DFT code's correction for that basis, and may be off by a few tenths of an eV.", "With the coupling, r²SCAN's least direct gap is 0.16 eV. Its bands are taken not to be inverted, since the states on the gap's two sides don't exchange their weights on the elements.", "As is usual, this G₀W₀ takes only the self-energy's diagonal, and linearises the quasiparticle equation. The weights Z are from the runs without the basis correction.", "The DFT code gives the quasiparticle levels and their correction for the basis, and our own scripts extrapolate them in k-points and interpolate them onto a denser mesh of k-points."]}, "run_times": {"this_property": ["G₀W₀@HSE06 quasiparticle energies with their ground state (8 atoms, 16 k-points, 562 bands, 100 eV screening cutoff): 1.8 min on 4 vCPUs (AMD EPYC).", "G₀W₀@HSE06 quasiparticle energies with their ground state (8 atoms, 32 k-points, 562 bands, 100 eV screening cutoff): 95 s on 16 vCPUs (Intel Xeon).", "r²SCAN+rVV10 single point with band energies, 2 runs (8 atoms, 96 k-points): 12 s (bands at 12 k-points) and 26 s (bands at 2 k-points) on 4 vCPUs.", "G₀W₀@HSE06 quasiparticle energies without the basis correction, with their ground state (8 atoms, 32 k-points, 562 bands, 100 eV screening cutoff): 9.3 min on 4 vCPUs (Intel Xeon).", "G₀W₀@HSE06 quasiparticle energies with the basis correction, with their ground state (8 atoms, 32 k-points, 359 bands, 101 eV screening cutoff): 7.0 min on 4 vCPUs (Intel Xeon).", "r²SCAN single point, 2 runs (8 atoms): 15 s (45 k-points) and 33 s (180 k-points) on 4 vCPUs (Intel Xeon).", "r²SCAN single point with band energies (8 atoms, 96 k-points, bands at 194 k-points): 19 s on 16 vCPUs (AMD EPYC).", "r²SCAN single point with band energies, 4 runs (8 atoms): from 14 s (96 k-points, bands at 2 k-points) to 30 s (75 k-points, bands at 8 k-points) on 4 vCPUs, summing to 80 s.", "r²SCAN+SOC single point with band energies (8 atoms, 75 k-points, with a search for the band edges over many further k-points): 2.1 min on 4 vCPUs (Intel Xeon 6975P-C).", "r²SCAN+SOC single point with band energies (8 atoms, 75 k-points, bands at 8 k-points): 22 s on 16 vCPUs (AMD EPYC).", "Together these used 2.1 vCPU-hours."]}}